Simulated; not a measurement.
{"formula": "Rb3Dy2TmO6", "space_group": "C2/m", "property": "band gap", "method": {"name": "HSE06, without phonons or spin–orbit coupling", "program": "our DFT code", "known_error": "In our tests on crystals other than halides to which it gave 4 to 6 eV, HSE06 missed 14 measured band gaps by 0.4 eV on average, nearly always too narrow, and 28 edges of absorption by as much, either way."}, "notes": ["Real 4f levels can lie within the gap, and absorb light below it.", "Coordinates of k are in the reciprocal axes of the conventional cell.", "The remaining notes are on the crystal's structure and ground state.", "Dy and Tm are calculated as trivalent, with their 4f electrons held in the core, so those moments and levels are left out. Their PAW files are pslibrary's, regenerated with an added f projector that was set by agreement with VASP.", "Tm's empty 4f level may really lie below the conduction band, and narrow the gap."], "values": {"band_gap_eV": 5.1, "gap_type": "indirect", "valence_top_at": "Γ", "conduction_bottom_at": "zone-boundary point k = (0, 1, 0)", "least_direct_gap_eV": 5.2, "least_direct_gap_at": "zone-boundary point k = (0.5, 0.5, −0.5)"}, "structure": {"cell": {"a": 5.986, "b": 10.368, "c": 6.8, "beta": 107.06}, "sites": [["Rb", "2a", 0, 0, 0], ["Rb", "4g", 0, 0.3336, 0], ["Dy", "4h", 0, 0.1667, 0.5], ["Tm", "2d", 0, 0.5, 0.5], ["O", "4i", 0.2294, 0, 0.6749], ["O", "8j", 0.2227, 0.3356, 0.6748]], "relaxed_in": "r²SCAN", "starting_structure": "a calculated one from the Alexandria database"}, "ground_state": {"method": "r²SCAN", "program": "our DFT code", "energy_above_hull_meV_per_atom": 2, "band_gap_eV": 4.1, "magnetic_order_without_4f_moments": "none"}, "run_times": {"this_property": ["Our DFT code, HSE06 single point with band energies (12 atoms, 30 k-points, bands at 7 k-points): 3.3 min on 16 vCPUs (Intel Xeon)."]}}